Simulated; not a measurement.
{"formula": "SrIn2Bi", "space_group": "P4/mmm", "property": "orbital make-up of the electronic states", "method": {"name": "r²SCAN+rVV10, with Löwdin's projections of the states", "program": "our DFT code", "known_error": "In our tests on 61 crystals, our DFT code and VASP agreed within 0.05 eV on a centre and 1 point on a share nine times in ten, but another choice of orbitals often changes a share by 10 to 60% of itself, and typically moves a centre by 0.1 eV, or by 0.3 for an early metal's d and 0.7 for a metal's p."}, "notes": ["Our DFT code projects the states on free atoms' orbitals, made orthogonal by Löwdin's method, and our own script averages over energy, so counts and shares are approximate.", "A shell's centre is the mean energy of the middle 80% of its filled states, over all its element's atoms, and its marks are the means around their 10% and 90% points. Its count includes its share of the bonds, so a formally empty shell has one too.", "Energies are from the Fermi level, and states are counted down to −17 eV. A shell may have gaps between its marks, so its centre is a mean and needn't be a level. Weight in a distant band can pull a mark far out, and the centre too.", "Densities of states are of both spins, and are converged to about 5%, except beside narrow peaks and in dips. Those at the Fermi level are averaged over about 0.1 eV, so beside a steep edge they take in its tail.", "The rest of the states lies in shells that aren't named, such as most elements' outer s, or in no orbital, as between the atoms. Most metals' empty p shells aren't projected on, so their neighbours' counts and shares take in part of that weight.", "The empty d shell of Sr is projected on for the shares, and not for the counts.", "The d shell of Sr is wide enough to take in part of the neighbours' states, so its weight at the Fermi level can be too high.", "These states are calculated without spin–orbit coupling, which would split Bi 6p and In 5p."], "values": {"filled_shells": {"In 5s": {"electrons_per_atom": 1.5, "centre_eV": -4.9, "lower_mark_eV": -6.9, "upper_mark_eV": -1.2}, "In 5p": {"electrons_per_atom": 1.9, "centre_eV": -2.72, "lower_mark_eV": null, "upper_mark_eV": -0.6}, "Bi 6s": {"electrons_per_atom": 1.8, "centre_eV": -10.85, "lower_mark_eV": -11.4, "upper_mark_eV": -6.5}, "Bi 6p": {"electrons_per_atom": 3.6, "centre_eV": -2.36, "lower_mark_eV": -5.4, "upper_mark_eV": -0.8}}, "states_at_the_fermi_level_per_eV_per_atom": 0.42, "mean_states_per_eV_per_atom_in_ranges_from_the_fermi_level": {"−1.5 to 0 eV": 0.45, "−0.3 to 0 eV": 0.37, "0 to 0.3 eV": 0.48, "0 to 1.5 eV": 0.48}, "shares_at_the_fermi_level_percent": {"In 5p": 44, "Bi 6p": 20, "Sr 4d": 17, "In 5s": 13, "Bi 6s": 2, "the rest": 3}, "states_at_the_fermi_level_per_eV_per_atom_of_its_element": {"Sr 4d": 0.28, "In 5s": 0.11, "In 5p": 0.37, "Bi 6s": 0.04, "Bi 6p": 0.34}}, "structure": {"cell": {"a": 4.782, "c": 5.148}, "sites": [["Sr", "1a", 0, 0, 0], ["In", "2e", 0, 0.5, 0.5], ["Bi", "1c", 0.5, 0.5, 0]], "relaxed_in": "r²SCAN+rVV10", "starting_structure": "a calculated one from the Alexandria database"}, "ground_state": {"method": "r²SCAN+rVV10", "program": "our DFT code", "energy_above_hull_meV_per_atom": 63, "magnetic_order": "none"}, "notes_on_the_results": {"notes": ["Part of In 5p lies far down, among the s bands, which pull its lower mark down to −7.9 eV, so that isn't given as a value.", "Within 1.5 eV of the Fermi level the density of states, per eV and atom and averaged over about 0.1 eV, is highest (0.61) at +1.20 eV. Within 1.5 eV of the Fermi level it is lowest (0.33) at −0.30 eV."]}, "run_times": {"this_property": ["Our DFT code, r²SCAN+rVV10 single point with density of states, 2 runs (4 atoms, 448 k-points, 2,548-point k-mesh for the density of states): 21 to 27 s each on 4 vCPUs (AMD EPYC).", "Of these, the runs added for the analysis of the shells (methods run: r²SCAN+rVV10) used 84 vCPU-seconds.", "Of these, the runs added for the analysis of the Fermi level (methods run: r²SCAN+rVV10) used 1.8 vCPU-minutes.", "A calculation may also rest on runs that weren't added for it."]}}